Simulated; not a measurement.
{"formula": "Sm3ReO7", "space_group": "Amm2", "property": "relaxed structure and formation energy", "method": {"name": "r²SCAN", "program": "our DFT code", "known_error": "On compounds of trivalent lanthanides with 4f in the core in our tests, it missed measured volumes by 1.5% and five formation enthalpies by 0.1 eV per atom on average. Its competing phases and elements may have used any of our builds. Put on one zero, their energies agreed within 0.13 meV per atom in nine of ten, but about one magnetic run in fifty ended in another state."}, "notes": ["DFT took every step of the relaxation. No distortion of lower symmetry was looked for, except any that an order of spins or orbitals brings, so the crystal may be unstable against one.", "The hull is built from a list of measured and predicted phases of these elements, in the same method. Most of those were relaxed by a learned potential and then loosely by DFT, which in a few left the potential's cell as it was.", "A label such as Sm1 counts that element's sites, in the structure's order.", "The formation energy is relative to rhombohedral Sm, hcp Re and O₂ molecules.", "Sm is calculated as trivalent, with its 4f electrons held in the core, so their moment and levels are left out. Its PAW file is pslibrary's, regenerated with an added f projector that was set by agreement with VASP.", "Holding 4f in the core leaves false steps in formation energy from one lanthanide to the next. In our tests against measurement, and relative to La₂O₃, the sesquioxides in plain r²SCAN are bound too weakly by 0.4 eV for each Pr, 0.25 for Nd and 0.1 for Sm, and too strongly by up to 0.1 for Tb to Er and 0.2 for Tm. Gd's and Lu's, with 4f in the valence, are 0.15 and 0.2 too weak on that scale. The steps are smaller in alloys. The energy above the hull mostly cancels these steps. A frozen 4f shell overstates the lanthanides' contraction. In our r²SCAN tests against measured cells, insulators' volumes were typically 2% too large with Pr or Nd and 1 to 2% too small with Dy to Tm, against 0.5% too large with Y, La or Lu. Sm's empty 4f level may really lie below the conduction band, and narrow the gap.", "The calculation leaves out spin–orbit coupling, which is strong on Re, and can change or remove the moments, and with them the order and any gap.", "r²SCAN can choose the wrong magnetic order, or give one to a crystal that really has none."], "caution": "Some of these results are doubtful; see the notes after them.", "values": {"formation_energy_eV_per_atom": -3.144, "energy_above_hull_meV_per_atom": 29, "band_gap_eV": 0.53, "gap_is_direct": false, "least_direct_gap_eV": 0.57, "density_g_per_cm3": 8.25, "volume_Å3_per_atom": 13.71, "magnetic_order_without_4f_moments": "antiferromagnetic", "kind_of_order_is_decided_in_this_method": true, "net_moment_without_4f_moments_μB_per_formula_unit": 0.0, "dimensions_of_bonding": 3, "is_polar": true, "nearest_neighbours_Å": {"Re–O": 1.9, "Sm–O": 2.27}, "neighbours": {"Sm1": "8 O (6 at 2.37 to 2.40 and 2 at 3.19 Å) [1 more O at 3.33 Å]", "Sm2 and Sm3": "7 O at 2.27 to 2.54 Å [distorted SmO₇ pentagonal bipyramid; more O from 3.31 Å]", "Re": "6 O (2 at 1.90, 2 at 1.99 and 2 at 2.01 Å) [ReO₆ octahedron, angles 83 to 96°]", "O1 and O2": "2 Re at 1.99 Å (138 to 144° apart) and 2 Sm at 2.53 to 2.54 Å", "O3 and O4": "4 Sm at 2.27 to 2.39 Å", "O5": "1 Re at 2.01 Å and 3 Sm (1 at 2.40, 1 at 2.41 and 1 at 2.42 Å)", "O6": "1 Re at 1.90 Å and 3 Sm (2 at 2.40 and 1 at 3.19 Å)"}, "shortest_distances_of_other_pairs_Å": {"Sm–Re": 3.39, "Sm–Sm": 3.63, "Re–Re": 3.72}, "lowest_mixture_of_other_formulas": [{"formula": "Sm2ReO5", "space_group": "P4/n", "share_of_atoms": 0.485, "formation_energy_eV_per_atom": -3.054, "structure_is_from": "the Materials Project"}, {"formula": "Sm3ReO8", "space_group": "P2_1/c", "share_of_atoms": 0.364, "formation_energy_eV_per_atom": -3.101, "structure_is_from": "the Materials Project"}, {"formula": "Sm2O3", "space_group": "Ia-3", "share_of_atoms": 0.151, "formation_energy_eV_per_atom": -3.729, "structure_is_from": "the Materials Project"}], "energy_above_that_mixture_meV_per_atom": 29}, "structure": {"cell": {"a": 7.507, "b": 10.676, "c": 7.527}, "sites": [["Sm", "4c", 0.2469, 0, 0], ["Sm", "4d", 0, 0.2209, 0.3373], ["Sm", "4e", 0.5, 0.2257, 0.7416], ["Re", "4c", 0.2523, 0, 0.541], ["O", "2a", 0, 0, 0.4603], ["O", "2b", 0.5, 0, 0.6361], ["O", "4d", 0, 0.1341, 0.0625], ["O", "4e", 0.5, 0.1314, 0.0186], ["O", "8f", 0.2126, 0.1245, 0.7367], ["O", "8f", 0.2918, 0.1324, 0.377]], "relaxed_in": "r²SCAN", "before_relaxation": {"source": "a calculated one from the Materials Project", "space_group": "Cmcm", "cell": {"a": 10.818, "b": 7.461, "c": 7.572}, "sites": [["Sm", "4a", 0, 0, 0], ["Sm", "8g", 0.2246, 0.2976, 0.25], ["Re", "4b", 0, 0.5, 0], ["O", "4c", 0, 0.4187, 0.25], ["O", "8g", 0.132, 0.0231, 0.25], ["O", "16h", 0.1271, 0.3123, 0.5369]]}}, "notes_on_the_results": {"notes": ["The crystal's relaxation began in space group Cmcm with 22 atoms in the primitive cell, and didn't keep that symmetry.", "Through its 8 O, Sm1 shares edges with 10 Sm and 2 Re. Through their 7 O, Sm2 and Sm3 each share edges with 6 Sm and 2 Re, and corners with 3 Sm and 2 Re. Through its 6 O, Re shares edges with 6 Sm, and corners with 4 Sm and 2 Re (Re–O–Re 138 to 144°).", "Started from a learned potential's guess instead, DFT relaxes the crystal into another form, which isn't clearly lower.", "No other structure of this formula was found to lie lower.", "The band gap is indirect, from the zone-boundary point k = (0.5, 0, 0) to the zone-boundary point k = (0, 1, 0). The least direct gap lies at the zone-boundary point k = (0.5, 0, 0). Here k is in the reciprocal axes of the conventional cell.", "A further run with spin–orbit coupling gave no result, since in it the electrons did not reach self-consistency.", "Without a U, the gap in r²SCAN of a compound with moments on an open d shell can be several times too narrow."]}, "run_times": {"relaxation_and_ground_state": ["The learned potential PET-OMat, first guess at the structure, which DFT may not use (22 atoms): 11 s on 4 vCPUs (Intel Xeon).", "Our DFT code, r²SCAN single point, 4 runs (22 atoms): from 13 s (90 k-points, light settings) to 25 s (36 k-points, spin-polarised) on 4 vCPUs (AMD EPYC), summing to 75 s.", "Our DFT code, r²SCAN single point, 48 runs (spin-polarised): from 9 s (22 atoms, 120 k-points, light settings) to 1.7 min (44 atoms, 180 k-points) on 16 vCPUs (AMD EPYC), summing to 28 min.", "Our DFT code, r²SCAN relaxation, 15 runs (spin-polarised): from 13 s (22 atoms, 48 k-points, 5 steps) to 2.9 min (44 atoms, 64 k-points, 8 steps) on 16 vCPUs (AMD EPYC), summing to 19 min.", "Our DFT code, r²SCAN single point with band energies, 2 runs (22 atoms, 128 k-points, spin-polarised): 33 s (bands at 10 k-points) and 64 s (bands at 114 k-points) on 16 vCPUs (AMD EPYC)."]}}